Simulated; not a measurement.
{"formula": "RbMnHP3O10", "space_group": "C2/c", "property": "infrared spectrum", "method": {"name": "r²SCAN+U (U = 1.7 eV on Mn), from the harmonic vibrations at Γ and the Born charges, with those charges from Berry phases, and with the electronic permittivity in HSE06", "program": "dft", "known_error": "In our tests of r²SCAN on 200 measured infrared and Raman lines of 41 crystals, half of the frequencies were within 1.6% and nine in ten within 7%, soft ones worst, but no intensity was compared with a measurement; none of those tests was on a magnet."}, "notes": ["In our tests HSE06's electronic permittivity was 5% below the measured one in MnO, and 7 to 25% below PBEsol+U's in four oxides.", "By symmetry, the optical modes are 20Ag + 22Bg, seen in Raman spectra alone; and 25Au + 26Bu, seen in infrared spectra alone.", "Only a few kinds of bond are examined in naming a mode's motion, so it may also stretch others.", "The lines are at their harmonic, transverse frequencies, and a negative one is imaginary. Stability away from Γ wasn't calculated. Intensities are areas, averaged over directions and for a mole of the formula as it's written. A relative one has the largest as 100, and is null where symmetry forbids the line. Brackets give the direction of the field that is absorbed. Only the main shares of the kinetic energy are given.", "The remaining notes are on the crystal's structure and ground state.", "In our tests on oxides, the gap in r²SCAN with a U missed measured ones by 0.5 eV on average, and was about as often too wide as too narrow.", "r²SCAN+U can choose the wrong magnetic order, or give one to a crystal that really has none."], "caution": "Some of these results are doubtful; see the notes after them.", "values": {"infrared_active_lines": 51, "strongest_line_cm-1": null, "as_calculated_for_the_unstable_structure": {"strongest_line_cm-1": null, "its_intensity_km_per_mol": null, "total_intensity_km_per_mol": 21172, "highest_polar_longitudinal_frequency_cm-1": 1426, "lines": [{"frequency_cm-1": -386, "symmetry": "Bu (⊥ b)", "relative_intensity": 100, "raman_active": false, "kinetic_energy": "H 51%, P 28%"}, {"frequency_cm-1": -263, "symmetry": "Au (∥ b)", "relative_intensity": 62, "raman_active": false, "kinetic_energy": "H 36%, P 25%, Mn 22%"}, {"frequency_cm-1": 17, "symmetry": "Bu (⊥ b)", "relative_intensity": 0, "raman_active": false, "kinetic_energy": "Rb 78%"}, {"frequency_cm-1": 26, "symmetry": "Bg", "relative_intensity": null, "raman_active": true, "kinetic_energy": "O 58%, P 22%, Rb 20%"}, {"frequency_cm-1": 45, "symmetry": "Bg", "relative_intensity": null, "raman_active": true, "kinetic_energy": "Rb 87%"}, {"frequency_cm-1": 67, "symmetry": "Ag", "relative_intensity": null, "raman_active": true, "kinetic_energy": "Rb 82%"}, {"frequency_cm-1": 67, "symmetry": "Bg", "relative_intensity": null, "raman_active": true, "kinetic_energy": "Rb 76%, O 22%"}, {"frequency_cm-1": 72, "symmetry": "Bu (⊥ b)", "relative_intensity": 0, "raman_active": false, "kinetic_energy": "Rb 66%, O 23%"}, {"frequency_cm-1": 80, "symmetry": "Au (∥ b)", "relative_intensity": 1, "raman_active": false, "kinetic_energy": "Rb 42%, O 41%"}, {"frequency_cm-1": 87, "symmetry": "Bg", "relative_intensity": null, "raman_active": true, "kinetic_energy": "O 76%"}, {"frequency_cm-1": 87, "symmetry": "Bu (⊥ b)", "relative_intensity": 0, "raman_active": false, "kinetic_energy": "O 82%"}, {"frequency_cm-1": 94, "symmetry": "Ag", "relative_intensity": null, "raman_active": true, "kinetic_energy": "O 77%, P 18%"}, {"frequency_cm-1": 100, "symmetry": "Au (∥ b)", "relative_intensity": 0, "raman_active": false, "kinetic_energy": "O 55%, Rb 27%"}, {"frequency_cm-1": 106, "symmetry": "Bu (⊥ b)", "relative_intensity": 0, "raman_active": false, "kinetic_energy": "O 77%, P 21%"}, {"frequency_cm-1": 119, "symmetry": "Au (∥ b)", "relative_intensity": 0, "raman_active": false, "kinetic_energy": "O 70%"}, {"frequency_cm-1": 124, "symmetry": "Ag", "relative_intensity": null, "raman_active": true, "kinetic_energy": "O 63%, P 25%"}, {"frequency_cm-1": 133, "symmetry": "Bg", "relative_intensity": null, "raman_active": true, "kinetic_energy": "O 75%, P 23%"}, {"frequency_cm-1": 142, "symmetry": "Bu (⊥ b)", "relative_intensity": 0, "raman_active": false, "kinetic_energy": "O 82%"}, {"frequency_cm-1": 167, "symmetry": "Ag", "relative_intensity": null, "raman_active": true, "kinetic_energy": "O 78%, P 22%"}, {"frequency_cm-1": 172, "symmetry": "Bu (⊥ b)", "relative_intensity": 0, "raman_active": false, "kinetic_energy": "O 79%"}, {"frequency_cm-1": 180, "symmetry": "Au (∥ b)", "relative_intensity": 0, "raman_active": false, "kinetic_energy": "O 64%, Mn 21%"}, {"frequency_cm-1": 184, "symmetry": "Bg", "relative_intensity": null, "raman_active": true, "kinetic_energy": "O 88%"}, {"frequency_cm-1": 188, "symmetry": "Au (∥ b)", "relative_intensity": 0, "raman_active": false, "kinetic_energy": "O 56%, Mn 35%"}, {"frequency_cm-1": 203, "symmetry": "Ag", "relative_intensity": null, "raman_active": true, "kinetic_energy": "O 79%, P 21%"}, {"frequency_cm-1": 212, "symmetry": "Bu (⊥ b)", "relative_intensity": 1, "raman_active": false, "kinetic_energy": "O 62%, Mn 29%"}, {"frequency_cm-1": 213, "symmetry": "Bg", "relative_intensity": null, "raman_active": true, "kinetic_energy": "O 68%, P 32%"}, {"frequency_cm-1": 230, "symmetry": "Au (∥ b)", "relative_intensity": 5, "raman_active": false, "kinetic_energy": "Mn 45%, O 41%"}, {"frequency_cm-1": 242, "symmetry": "Bu (⊥ b)", "relative_intensity": 7, "raman_active": false, "kinetic_energy": "Mn 66%, O 25%"}, {"frequency_cm-1": 246, "symmetry": "Ag", "relative_intensity": null, "raman_active": true, "kinetic_energy": "O 95%"}, {"frequency_cm-1": 252, "symmetry": "Au (∥ b)", "relative_intensity": 0, "raman_active": false, "kinetic_energy": "O 84%"}, {"frequency_cm-1": 255, "symmetry": "Bg", "relative_intensity": null, "raman_active": true, "kinetic_energy": "O 86%"}, {"frequency_cm-1": 280, "symmetry": "Bu (⊥ b)", "relative_intensity": 5, "raman_active": false, "kinetic_energy": "Mn 47%, O 47%"}, {"frequency_cm-1": 313, "symmetry": "Bg", "relative_intensity": null, "raman_active": true, "kinetic_energy": "O 89%"}, {"frequency_cm-1": 314, "symmetry": "Au (∥ b)", "relative_intensity": 3, "raman_active": false, "kinetic_energy": "O 75%"}, {"frequency_cm-1": 318, "symmetry": "Ag", "relative_intensity": null, "raman_active": true, "kinetic_energy": "O 96%"}, {"frequency_cm-1": 339, "symmetry": "Ag", "relative_intensity": null, "raman_active": true, "kinetic_energy": "O 87%"}, {"frequency_cm-1": 340, "symmetry": "Bg", "relative_intensity": null, "raman_active": true, "kinetic_energy": "O 93%"}, {"frequency_cm-1": 342, "symmetry": "Bu (⊥ b)", "relative_intensity": 2, "raman_active": false, "kinetic_energy": "O 74%"}, {"frequency_cm-1": 347, "symmetry": "Au (∥ b)", "relative_intensity": 0, "raman_active": false, "kinetic_energy": "O 95%"}, {"frequency_cm-1": 373, "symmetry": "Ag", "relative_intensity": null, "raman_active": true, "kinetic_energy": "O 91%"}, {"frequency_cm-1": 375, "symmetry": "Au (∥ b)", "relative_intensity": 7, "raman_active": false, "kinetic_energy": "O 56%, Mn 37%"}, {"frequency_cm-1": 390, "symmetry": "Bu (⊥ b)", "relative_intensity": 7, "raman_active": false, "kinetic_energy": "O 72%, Mn 21%"}, {"frequency_cm-1": 404, "symmetry": "Bu (⊥ b)", "relative_intensity": 3, "raman_active": false, "kinetic_energy": "O 74%, Mn 16%"}, {"frequency_cm-1": 406, "symmetry": "Au (∥ b)", "relative_intensity": 4, "raman_active": false, "kinetic_energy": "O 73%, Mn 25%"}, {"frequency_cm-1": 422, "symmetry": "Bg", "relative_intensity": null, "raman_active": true, "kinetic_energy": "O 73%, P 27%"}, {"frequency_cm-1": 451, "symmetry": "Ag", "relative_intensity": null, "raman_active": true, "kinetic_energy": "O 88%"}, {"frequency_cm-1": 454, "symmetry": "Bu (⊥ b)", "relative_intensity": 6, "raman_active": false, "kinetic_energy": "O 71%, P 22%"}, {"frequency_cm-1": 461, "symmetry": "Au (∥ b)", "relative_intensity": 10, "raman_active": false, "kinetic_energy": "O 60%, P 23%, Mn 15%"}, {"frequency_cm-1": 466, "symmetry": "Bg", "relative_intensity": null, "raman_active": true, "kinetic_energy": "O 73%, P 27%"}, {"frequency_cm-1": 478, "symmetry": "Au (∥ b)", "relative_intensity": 2, "raman_active": false, "kinetic_energy": "O 73%"}, {"frequency_cm-1": 487, "symmetry": "Bu (⊥ b)", "relative_intensity": 3, "raman_active": false, "kinetic_energy": "O 61%, P 25%"}, {"frequency_cm-1": 488, "symmetry": "Ag", "relative_intensity": null, "raman_active": true, "kinetic_energy": "O 85%, P 15%"}, {"frequency_cm-1": 491, "symmetry": "Bg", "relative_intensity": null, "raman_active": true, "kinetic_energy": "O 56%, P 44%"}, {"frequency_cm-1": 517, "symmetry": "Bg", "relative_intensity": null, "raman_active": true, "kinetic_energy": "O 91%"}, {"frequency_cm-1": 520, "symmetry": "Ag", "relative_intensity": null, "raman_active": true, "kinetic_energy": "O 68%, P 32%"}, {"frequency_cm-1": 553, "symmetry": "Au (∥ b)", "relative_intensity": 4, "raman_active": false, "kinetic_energy": "O 56%, P 33%"}, {"frequency_cm-1": 556, "symmetry": "Bu (⊥ b)", "relative_intensity": 16, "raman_active": false, "kinetic_energy": "O 55%, P 24%, Mn 15%"}, {"frequency_cm-1": 561, "symmetry": "Ag", "relative_intensity": null, "raman_active": true, "kinetic_energy": "O 80%, P 20%"}, {"frequency_cm-1": 578, "symmetry": "Au (∥ b)", "relative_intensity": 1, "raman_active": false, "kinetic_energy": "O 71%, P 16%"}, {"frequency_cm-1": 593, "symmetry": "Bu (⊥ b)", "relative_intensity": 6, "raman_active": false, "kinetic_energy": "O 73%, P 21%"}, {"frequency_cm-1": 598, "symmetry": "Bg", "relative_intensity": null, "raman_active": true, "kinetic_energy": "O 74%, P 26%"}, {"frequency_cm-1": 633, "symmetry": "Bu (⊥ b)", "relative_intensity": 15, "raman_active": false, "kinetic_energy": "O 81%"}, {"frequency_cm-1": 653, "symmetry": "Ag", "relative_intensity": null, "raman_active": true, "kinetic_energy": "O 77%, P 23%"}, {"frequency_cm-1": 665, "symmetry": "Bg", "relative_intensity": null, "raman_active": true, "kinetic_energy": "O 79%, P 21%"}, {"frequency_cm-1": 672, "symmetry": "Au (∥ b)", "relative_intensity": 30, "raman_active": false, "kinetic_energy": "O 82%, H 16%"}, {"frequency_cm-1": 722, "symmetry": "Au (∥ b)", "relative_intensity": 0, "raman_active": false, "kinetic_energy": "O 50%, P 46%"}, {"frequency_cm-1": 732, "symmetry": "Ag", "relative_intensity": null, "raman_active": true, "kinetic_energy": "O 58%, P 42%"}, {"frequency_cm-1": 777, "symmetry": "Bu (⊥ b)", "relative_intensity": 3, "raman_active": false, "kinetic_energy": "P 61%, O 37%"}, {"frequency_cm-1": 790, "symmetry": "Bg", "relative_intensity": null, "raman_active": true, "kinetic_energy": "P 57%, O 43%", "motion": "stretches P–O"}, {"frequency_cm-1": 931, "symmetry": "Bg", "relative_intensity": null, "raman_active": true, "kinetic_energy": "O 81%, P 19%", "motion": "stretches P–O"}, {"frequency_cm-1": 958, "symmetry": "Bu (⊥ b)", "relative_intensity": 27, "raman_active": false, "kinetic_energy": "O 78%, P 20%", "motion": "stretches P–O"}, {"frequency_cm-1": 1003, "symmetry": "Au (∥ b)", "relative_intensity": 0, "raman_active": false, "kinetic_energy": "O 80%, P 19%", "motion": "stretches P–O"}, {"frequency_cm-1": 1005, "symmetry": "Ag", "relative_intensity": null, "raman_active": true, "kinetic_energy": "O 62%, P 38%", "motion": "stretches P–O"}, {"frequency_cm-1": 1012, "symmetry": "Ag", "relative_intensity": null, "raman_active": true, "kinetic_energy": "O 72%, P 28%", "motion": "stretches P–O"}, {"frequency_cm-1": 1033, "symmetry": "Bu (⊥ b)", "relative_intensity": 29, "raman_active": false, "kinetic_energy": "O 78%, P 19%", "motion": "stretches P–O"}, {"frequency_cm-1": 1033, "symmetry": "Au (∥ b)", "relative_intensity": 2, "raman_active": false, "kinetic_energy": "O 86%", "motion": "stretches P–O"}, {"frequency_cm-1": 1048, "symmetry": "Bg", "relative_intensity": null, "raman_active": true, "kinetic_energy": "O 87%", "motion": "stretches P–O"}, {"frequency_cm-1": 1053, "symmetry": "Ag", "relative_intensity": null, "raman_active": true, "kinetic_energy": "O 95%", "motion": "stretches P–O"}, {"frequency_cm-1": 1081, "symmetry": "Au (∥ b)", "relative_intensity": 26, "raman_active": false, "kinetic_energy": "O 56%, P 32%", "motion": "stretches P–O"}, {"frequency_cm-1": 1085, "symmetry": "Bu (⊥ b)", "relative_intensity": 37, "raman_active": false, "kinetic_energy": "O 60%, P 35%", "motion": "stretches P–O"}, {"frequency_cm-1": 1100, "symmetry": "Bu (⊥ b)", "relative_intensity": 3, "raman_active": false, "kinetic_energy": "H 91%", "motion": "bends HO₂ groups"}, {"frequency_cm-1": 1102, "symmetry": "Au (∥ b)", "relative_intensity": 9, "raman_active": false, "kinetic_energy": "H 79%", "motion": "bends HO₂ groups"}, {"frequency_cm-1": 1117, "symmetry": "Au (∥ b)", "relative_intensity": 0, "raman_active": false, "kinetic_energy": "O 68%, P 26%", "motion": "stretches P–O"}, {"frequency_cm-1": 1130, "symmetry": "Ag", "relative_intensity": null, "raman_active": true, "kinetic_energy": "O 74%, P 26%", "motion": "stretches P–O"}, {"frequency_cm-1": 1152, "symmetry": "Bg", "relative_intensity": null, "raman_active": true, "kinetic_energy": "O 62%, P 38%", "motion": "stretches P–O"}, {"frequency_cm-1": 1181, "symmetry": "Bg", "relative_intensity": null, "raman_active": true, "kinetic_energy": "O 61%, P 39%", "motion": "stretches P–O"}, {"frequency_cm-1": 1202, "symmetry": "Ag", "relative_intensity": null, "raman_active": true, "kinetic_energy": "O 63%, P 37%", "motion": "stretches P–O"}, {"frequency_cm-1": 1229, "symmetry": "Bu (⊥ b)", "relative_intensity": 25, "raman_active": false, "kinetic_energy": "O 54%, P 46%", "motion": "stretches P–O"}, {"frequency_cm-1": 1273, "symmetry": "Bg", "relative_intensity": null, "raman_active": true, "kinetic_energy": "O 56%, P 44%", "motion": "stretches P–O"}, {"frequency_cm-1": 1281, "symmetry": "Bu (⊥ b)", "relative_intensity": 14, "raman_active": false, "kinetic_energy": "O 37%, P 34%, H 29%", "motion": "stretches P–O"}, {"frequency_cm-1": 1311, "symmetry": "Au (∥ b)", "relative_intensity": 1, "raman_active": false, "kinetic_energy": "H 35%, O 34%, P 30%", "motion": "stretches P–O"}, {"frequency_cm-1": 1419, "symmetry": "Bu (⊥ b)", "relative_intensity": 2, "raman_active": false, "kinetic_energy": "H 96%", "motion": "bends HO₂ groups"}, {"frequency_cm-1": 1420, "symmetry": "Au (∥ b)", "relative_intensity": 1, "raman_active": false, "kinetic_energy": "H 96%", "motion": "bends HO₂ groups"}]}}, "structure": {"cell": {"a": 12.243, "b": 8.357, "c": 9.127, "beta": 109.05}, "sites": [["Rb", "4e", 0, 0.0572, 0.25], ["Mn", "4c", 0.25, 0.25, 0], ["H", "4d", 0.25, 0.25, 0.5], ["P", "4e", 0, 0.6292, 0.25], ["P", "8f", 0.2067, 0.4368, 0.2942], ["O", "8f", 0.066, 0.2801, 0.892], ["O", "8f", 0.0839, 0.488, 0.6984], ["O", "8f", 0.179, 0.2995, 0.3855], ["O", "8f", 0.2168, 0.0662, 0.1047], ["O", "8f", 0.2383, 0.1122, 0.8247]], "relaxed_in": "r²SCAN+U (U = 1.7 eV on Mn)", "starting_structure": "a calculated one from the Materials Project"}, "ground_state": {"method": "r²SCAN+U", "program": "dft", "energy_above_hull_meV_per_atom": 0, "magnetic_order": "ferromagnetic", "kind_of_order_is_decided_in_this_method": false}, "notes_on_the_results": {"notes": ["The mode at 386i cm⁻¹ would give the strongest line if its frequency were real. No line or strength counts as a value, since the structure is unstable.", "The Born charges, as means over directions and each element's atoms, are 1.26 for Rb, 3.58 for Mn, 1.16 for H, 3.77 for P and −1.73 for O. A line's dipole needn't follow from the mean Born charges, since their principal values run from 2.60 to 4.19 for Mn, from 0.22 to 2.94 for H, from 2.79 to 4.82 for P and from −3.65 to −0.84 for O.", "An imaginary frequency means that in r²SCAN+U the crystal would distort along that vibration. Moving the atoms along the vibration at 386i cm⁻¹ would lower the space group to Cc.", "A proton lies in a short hydrogen bond, which harmonic vibrations describe poorly.", "The remaining notes are on the crystal's structure and ground state.", "The magnetic order is undecided, since the lowest states are too close to rank with confidence."]}, "run_times": {"this_property": ["r²SCAN+U finite-difference Γ-point phonons with their ground state (32 atoms, 48 k-points, spin-polarised): 21 min on 16 vCPUs (Intel Xeon).", "r²SCAN+U single point with Berry-phase polarisation, 51 runs (32 atoms, 100 k-points, spin-polarised): 17 s to 2.6 min each on 16 vCPUs, summing to 69 min.", "HSE06 single point (32 atoms, 18 k-points, spin-polarised): 7.5 min on 16 vCPUs (Intel Xeon).", "HSE06 DFPT permittivity and Born charges with their ground state (32 atoms, 18 k-points, further k-points of its own for the field's response, spin-polarised): 13 min on 32 vCPUs (Intel Xeon).", "Together these used 33 vCPU-hours."]}}